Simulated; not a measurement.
{"formula": "Au2O3", "space_group": "Fdd2", "property": "point defect", "of": {"defect": "Au vacancy"}, "method": {"name": "r²SCAN supercell at one k-point, searched from several starting structures in PBEsol, corrected for its size, and set against HSE06's band edges", "program": "VASP 6.6.1, with our DFT code for the band edges and the permittivity, and pydefect 0.10.1 for the correction", "known_error": "This sort of defect wasn't checked systematically, but donors' levels deeper than 0.1 eV were 0.4 eV from measured ones on average, and anion vacancies' 0.6 eV; formation energies were 0.5 eV off for Schottky and Frenkel pairs, nearly all in halides, and a like calculation of neutral oxygen vacancies was 0.8 eV off."}, "notes": ["Charges from +3 to −3 were calculated, in a supercell of 80 atoms whose images lie 10.5 Å apart. There, at one mean-value k-point, away from Γ, VASP relaxed 55 defect structures with PBEsol, and then, with r²SCAN, the best at each charge that the defect held. A relaxation stops, often at its first step in the second functional, once it is predicted to gain under 4 meV more in the first or 8 meV in the second, and that gain is counted. One that runs out of steps may have up to 50 meV left. The size correction (after Kumagai and Oba) uses a static permittivity of 6.1 to 11.2 by axis.", "The remaining notes are on the crystal's structure and ground state.", "In our tests on compounds of Rh, Ir, Pd, Pt or Au with oxygen or a halogen, the gap in r²SCAN was typically 30 to 50% narrower than HSE06's, which may itself be too wide."], "caution": "Some of these results are doubtful; see the notes after them.", "structure": {"cell": {"a": 10.539, "b": 12.871, "c": 3.907}, "sites": [["Au", "16b", 0.1168, 0.2045, 0], ["O", "8a", 0, 0, 0.0648], ["O", "16b", 0.0188, 0.3321, 0.1348]], "relaxed_in": "r²SCAN", "starting_structure": "a measured one from the Crystallography Open Database"}, "values": {"host_band_gap_eV": 2.52, "stable_charges": [1, 0, -1, -2], "further_charges_may_be_stable": true, "transition_levels": [{"charges": "+1/0", "above_valence_band_eV": 0.94, "below_conduction_band_eV": 1.57}, {"charges": "0/-1", "above_valence_band_eV": 1.47, "below_conduction_band_eV": 1.05}, {"charges": "-1/-2", "above_valence_band_eV": 1.9, "below_conduction_band_eV": 0.62}], "formation_energy_with_fermi_level_at_valence_band_top_eV": {"+1": 2.42, "0": 3.36, "-1": 4.83, "-2": 6.73, "-3": 9.53}, "formation_energy_with_fermi_level_in_mid_gap_eV": 3.36, "growth_for_these_energies": {"chemical_potentials_from_elements_at_0_K_eV": {"Au": 0.0}, "in_equilibrium_with": ["elemental Au"]}, "unpaired_electrons": {"+1": 2, "0": 1, "-1": null, "-2": 1}, "capture_of_a_carrier": {"charge_before": -1, "captures": "hole", "zero_phonon_line_eV": 1.47, "relaxation_energy_eV": 0.16, "mean_phonon_energy_meV": 33, "huang_rhys_factor": null, "classical_barrier_to_nonradiative_capture_eV": 2.75, "emission_peak_if_radiative_eV": 1.31, "emission_width_at_300_K_eV": 0.23}}, "ground_state": {"method": "r²SCAN", "program": "our DFT code", "energy_above_hull_meV_per_atom": 0, "magnetic_order": "none"}, "notes_on_the_results": {"notes": ["Aligned by the mean electrostatic potential, HSE06's valence-band top lies 0.88 eV below r²SCAN's, and its conduction-band bottom 0.39 eV above r²SCAN's, whose gap is 1.25 eV with the supercell's settings. These values leave out spin–orbit coupling, which narrows the ground state's gap by 0.02 eV. Unless it is said below, a deep level stays put while those edges move, so its depth changes by that edge's shift.", "At a charge of −2, with one unpaired electron and 71% of the atoms' spin on one O, its 4 nearest O (at first 1.96 to 2.07 Å away) move by up to 0.2 Å outwards. At a charge of −1, its 4 nearest O (at first 1.96 to 2.07 Å away) move by up to 0.2 Å outwards and 0.4 Å inwards, and two O have formed a bond of 1.47 Å. At a charge of 0, with one unpaired electron and 53% of the atoms' spin on two O, one O atom nearby moves 1.1 Å towards the site, and then has 1 O at 1.41 Å, while one other O atom moves 0.6 Å towards the site. At a charge of +1, with two unpaired electrons and 57% of the atoms' spin on three O, one O atom nearby moves 1.1 Å towards the site, and then has 1 O at 1.39 Å, while 2 other O atoms move 0.6 Å towards the site.", "By these energies the crystal can't form from O₂ at 1000 K and 1 bar (−1.10 eV for O), so the growth that needs the least of that gas is taken, whether or not it is the best.", "At a charge of −1 the defect can capture a hole from the valence-band top, which frees 1.47 eV. The atoms then move, by 10.8 amu^½ Å in mass-weighted distance, and give 0.16 eV to phonons, so the emission peaks at 1.31 eV. Of that relaxation, 0.02 eV is the correction for the cell's size, mostly for the ions' polarisation beyond it. The motion and its forces are only those within the cell. By the forces that set off that motion, the phonons' mean energy is 33 meV, and so the Huang–Rhys factor is 4.7. That makes the band 0.17 eV wide at half its height in the cold, and 0.23 eV at 300 K. The two states' parabolas cross 2.7 eV up, which is the classical barrier to capture without light. Any error in HSE06's gap passes into these energies. Stiff modes rule the phonons' mean energy, and far softer ones the atoms' motion, so that Huang–Rhys factor can't be trusted. In our tests in GaN, this method's emission peaks were 0.15 to 0.9 eV too low.", "At a charge of −1 or above, the vacancy's holes can bond the anions around it in many ways. So further starting structures brought those anions together, or moved one towards the empty site. The most promising new structures, if any, were also relaxed in r²SCAN, and count where it finds them clearly lower. A still lower one isn't ruled out. The spin isn't settled, since with two unpaired electrons the charge of −1 lies only about 0.11 eV higher than with none.", "The closed shell at a charge of −3 didn't come out stable, but may be, since in r²SCAN the size correction and the valence-band top's move to HSE06's come to over two thirds of its level's height.", "These numbers aren't settled, and are only for information. With the Fermi level at the valence-band top, the formation energy came out at 5.65 eV at a charge of +3.", "The size correction reaches 2.4 eV, so the energy at a charge of −3 is less sure. Each charge's spin was chosen at a k-point that splits degenerate levels, and in PBEsol unless another came close there, so a higher one may be the true one. Only the nearest neighbours are listed, so longer bonds may be left out. HSE06 often makes so wide a gap too narrow, by a few tenths of an eV or, in the widest, by over 2 eV, so levels may lie further from one edge or both than is given, and one just inside the true gap may be missed. The edges' error also passes into the formation energies of charged states, and of those with a shallow or localised carrier."]}, "run_times": {"this_property": ["Our DFT code, r²SCAN single point (10 atoms, 81 k-points): 7 s on 4 vCPUs (AMD EPYC).", "Our DFT code, HSE06 single point with band energies (10 atoms, 162 k-points, bands at 3 k-points): 98 s on 16 vCPUs (AMD EPYC).", "Our DFT code, r²SCAN single point with band energies (10 atoms, 192 k-points, bands at 4 k-points): 13 s on 4 vCPUs (AMD EPYC).", "Our DFT code, r²SCAN DFPT Γ-point phonons, permittivity and Born charges with their ground state (10 atoms, 160 k-points, further k-points of its own for the field's response): 37 s on 16 vCPUs (AMD EPYC).", "pydefect, finite-size charge corrections, 71 runs: 2 to 5 s each on 4 vCPUs, summing to 2.7 min.", "Its runs, timed or not, include those on the perfect crystal, and any on an element, but not those behind its hull of competing phases."]}}